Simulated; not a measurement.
{"material": "amorphous InLaO₃ on 4H-SiC", "family": "amorphous insulators on GaN and silicon carbide", "design": {"channel": "4H-SiC", "host": "La", "guest": "In", "share": 0.5, "nitrogen": 0}, "what": "one periodic stack of partly crystallised InLaO₃ and 4H-SiC(0001), with two interfaces", "formula": "In19La19C120H24O69Si120", "method": "Quenched from the melt with the learned potential PET-MAD, and partly relaxed in r²SCAN with the channel's inner planes held. The barriers use this stack's line-up, HSE06 edges for the channel, and dielectric-dependent PBE0 edges for the vibrating glass. The channel is two mirrored halves, whose backs are capped with hydrogen and face each other across a gap.", "check_against_measurements": {"summary": "Barriers for holes were compared with 18 photoemission values from three groups, mostly of simple oxides on GaN. A change of insulator within one group's values was 0.63 eV off, against 1.03 eV for predicting no change, but among the metal oxides alone it was hardly better than predicting no change. Barriers for electrons failed the same check (1.6 eV off, no better than no change), and oxynitrides, the interface's own dipole and the other properties are unchecked.", "properties": {"barrier for holes": {"bar": "missed, with an error in a change of 0.63 eV, where 0.5 was allowed and predicting no change gives 1.03", "least_change_taken_as_resolved": "0.65 eV"}}, "failed": {"barrier for electrons": "an error in a change of 1.63 eV, against a bar of 0.50 and 1.60 for predicting no change"}}, "known_limit": "Against 12 measured cases on GaN and SiC, ten of this method's conduction edges were within about 0.8 eV, as often high as low. MgO's was about 3 eV too low, and that of an oxide of Al and Ti 1.5 eV too high. So a change in the barrier for electrons between insulators was no better than predicting none.", "caveats": ["By our own rule, a cell is partly crystallised if its cations' strongest Bragg peak is over half a perfect crystal's. Glassy ones have 0.15 to 0.4 of it, and some lie between.", "The hybrid's gaps of these glasses can miss those of real films by about 2 eV either way. Silica's is 9.9 eV against a measured 8.9 (Afanas'ev and Stesmans, 2000), and MgO's barriers on GaN are 2.3 eV for holes and 0.1 for electrons, against a measured 1.2 and 2.8 (Supardan and colleagues, 2019)."], "quench_ps": 13.8, "partly_crystallised": true, "strongest_bragg_peak_of_the_cations": 0.622, "barriers_ev": {"electrons": null, "holes": null}, "r2scan_gap_at_one_k_point_ev": 0.105, "largest_force_left_ev_angstrom": 0.736, "structure_from_learned_potential": {"lattice_angstrom": [[9.228, 5.328, 0.0], [-9.228, 5.328, 0.0], [0.0, 0.0, 45.393]], "sites_fractional": [["Si", 0.9986, 0.5024, 0.6046], ["Si", 0.1669, 0.8333, 0.6031], ["Si", 0.9995, 0.0006, 0.6042], ["Si", 0.1679, 0.3378, 0.6053], ["Si", 0.3373, 0.6684, 0.6036], ["Si", 0.3276, 0.1627, 0.6037], ["Si", 0.4979, 0.4956, 0.6039], ["Si", 0.6655, 0.8364, 0.6038], ["Si", 0.5011, 0.0002, 0.6024], ["Si", 0.6682, 0.3324, 0.6041], ["Si", 0.8284, 0.6656, 0.6044], ["Si", 0.8365, 0.1678, 0.6044], ["C", 0.1672, 0.6661, 0.5901], ["C", 0.3327, 0.9997, 0.5893], ["C", 0.1649, 0.1687, 0.5901], ["C", 0.3342, 0.5002, 0.5899], ["C", 0.5002, 0.8345, 0.5887], ["C", 0.4995, 0.3294, 0.5903], ["C", 0.6635, 0.6662, 0.5902], ["C", 0.8342, 0.0011, 0.5898], ["C", 0.6693, 0.1678, 0.5899], ["C", 0.8315, 0.5002, 0.5902], ["C", 0.9984, 0.8323, 0.5902], ["C", 0.001, 0.3364, 0.5905], ["Si", 0.1667, 0.6662, 0.5485], ["Si", 0.3331, 0.9999, 0.5481], ["Si", 0.1662, 0.1673, 0.5487], ["Si", 0.3333, 0.4998, 0.5486], ["Si", 0.4999, 0.8332, 0.548], ["Si", 0.4999, 0.3325, 0.5486], ["Si", 0.6659, 0.6667, 0.5486], ["Si", 0.8335, 0.0003, 0.5485], ["Si", 0.6675, 0.1672, 0.5484], ["Si", 0.833, 0.4999, 0.5486], ["Si", 0.9994, 0.8331, 0.5486], ["Si", 0.0003, 0.3339, 0.5488], ["C", 0.1667, 0.5, 0.5345], ["C", 0.3333, 0.8333, 0.5345], ["C", 0.1667, 1.0, 0.5345], ["C", 0.3333, 0.3333, 0.5345], ["C", 0.5, 0.6667, 0.5345], ["C", 0.5, 0.1667, 0.5345], ["C", 0.6667, 0.5, 0.5345], ["C", 0.8333, 0.8333, 0.5345], ["C", 0.6667, 1.0, 0.5345], ["C", 0.8333, 0.3333, 0.5345], ["C", 0.0, 0.6667, 0.5345], ["C", 0.0, 0.1667, 0.5345], ["Si", 0.1667, 0.5, 0.4928], ["Si", 0.3333, 0.8333, 0.4928], ["Si", 0.1667, 1.0, 0.4928], ["Si", 0.3333, 0.3333, 0.4928], ["Si", 0.5, 0.6667, 0.4928], ["Si", 0.5, 0.1667, 0.4928], ["Si", 0.6667, 0.5, 0.4928], ["Si", 0.8333, 0.8333, 0.4928], ["Si", 0.6667, 1.0, 0.4928], ["Si", 0.8333, 0.3333, 0.4928], ["Si", 0.0, 0.6667, 0.4928], ["Si", 0.0, 0.1667, 0.4928], ["C", 0.1667, 0.6667, 0.4789], ["C", 0.3333, 0.0, 0.4789], ["C", 0.1667, 0.1667, 0.4789], ["C", 0.3333, 0.5, 0.4789], ["C", 0.5, 0.8333, 0.4789], ["C", 0.5, 0.3333, 0.4789], ["C", 0.6667, 0.6667, 0.4789], ["C", 0.8333, 0.0, 0.4789], ["C", 0.6667, 0.1667, 0.4789], ["C", 0.8333, 0.5, 0.4789], ["C", 0.0, 0.8333, 0.4789], ["C", 0.0, 0.3333, 0.4789], ["Si", 0.1667, 0.6667, 0.4373], ["Si", 0.3333, 0.0, 0.4373], ["Si", 0.1667, 0.1667, 0.4373], ["Si", 0.3333, 0.5, 0.4373], ["Si", 0.5, 0.8333, 0.4373], ["Si", 0.5, 0.3333, 0.4373], ["Si", 0.6667, 0.6667, 0.4373], ["Si", 0.8333, 0.0, 0.4373], ["Si", 0.6667, 0.1667, 0.4373], ["Si", 0.8333, 0.5, 0.4373], ["Si", 0.0, 0.8333, 0.4373], ["Si", 0.0, 0.3333, 0.4373], ["C", 1.0, 0.5, 0.4236], ["C", 0.1667, 0.8333, 0.4236], ["C", 0.0, 0.0, 0.4236], ["C", 0.1667, 0.3333, 0.4236], ["C", 0.3333, 0.6667, 0.4236], ["C", 0.3333, 0.1667, 0.4236], ["C", 0.5, 0.5, 0.4236], ["C", 0.6667, 0.8333, 0.4236], ["C", 0.5, 1.0, 0.4236], ["C", 0.6667, 0.3333, 0.4236], ["C", 0.8333, 0.6667, 0.4236], ["C", 0.8333, 0.1667, 0.4236], ["Si", 1.0, 0.5, 0.3818], ["Si", 0.1667, 0.8333, 0.3818], ["Si", 0.0, 0.0, 0.3818], ["Si", 0.1667, 0.3333, 0.3818], ["Si", 0.3333, 0.6667, 0.3818], ["Si", 0.3333, 0.1667, 0.3818], ["Si", 0.5, 0.5, 0.3818], ["Si", 0.6667, 0.8333, 0.3818], ["Si", 0.5, 1.0, 0.3818], ["Si", 0.6667, 0.3333, 0.3818], ["Si", 0.8333, 0.6667, 0.3818], ["Si", 0.8333, 0.1667, 0.3818], ["C", 0.1667, 0.6667, 0.3679], ["C", 0.3333, 0.0, 0.3679], ["C", 0.1667, 0.1667, 0.3679], ["C", 0.3333, 0.5, 0.3679], ["C", 0.5, 0.8333, 0.3679], ["C", 0.5, 0.3333, 0.3679], ["C", 0.6667, 0.6667, 0.3679], ["C", 0.8333, 0.0, 0.3679], ["C", 0.6667, 0.1667, 0.3679], ["C", 0.8333, 0.5, 0.3679], ["C", 0.0, 0.8333, 0.3679], ["C", 0.0, 0.3333, 0.3679], ["H", 0.1667, 0.6667, 0.3444], ["H", 0.3333, 0.0, 0.3444], ["H", 0.1667, 0.1667, 0.3444], ["H", 0.3333, 0.5, 0.3444], ["H", 0.5, 0.8333, 0.3444], ["H", 0.5, 0.3333, 0.3444], ["H", 0.6667, 0.6667, 0.3444], ["H", 0.8333, 0.0, 0.3444], ["H", 0.6667, 0.1667, 0.3444], ["H", 0.8333, 0.5, 0.3444], ["H", 0.0, 0.8333, 0.3444], ["H", 0.0, 0.3333, 0.3444], ["Si", 0.0029, 0.4993, 0.9986], ["Si", 0.1656, 0.8308, 0.0006], ["Si", 0.0027, 0.0026, 0.9982], ["Si", 0.1725, 0.3374, 0.0003], ["Si", 0.3382, 0.6669, 0.9987], ["Si", 0.3343, 0.171, 0.0013], ["Si", 0.5018, 0.5018, 0.9998], ["Si", 0.6699, 0.8363, 0.9986], ["Si", 0.4994, 0.999, 0.0005], ["Si", 0.6675, 0.3332, 1.0], ["Si", 0.8368, 0.667, 0.9987], ["Si", 0.8323, 0.1655, 0.9995], ["C", 0.1691, 0.6654, 0.0133], ["C", 0.3327, 0.0006, 0.0139], ["C", 0.1671, 0.1675, 0.0141], ["C", 0.3373, 0.5027, 0.0144], ["C", 0.5024, 0.8341, 0.0137], ["C", 0.5024, 0.3355, 0.0142], ["C", 0.6698, 0.6685, 0.0129], ["C", 0.8358, 0.001, 0.0133], ["C", 0.6664, 0.1666, 0.0139], ["C", 0.8357, 0.4999, 0.0131], ["C", 0.0006, 0.8346, 0.0134], ["C", 0.0009, 0.3331, 0.0133], ["Si", 0.1671, 0.666, 0.055], ["Si", 0.333, 1.0, 0.0555], ["Si", 0.1661, 0.1664, 0.0554], ["Si", 0.3342, 0.5009, 0.0555], ["Si", 0.5004, 0.8331, 0.0551], ["Si", 0.5006, 0.334, 0.0556], ["Si", 0.6674, 0.6672, 0.0548], ["Si", 0.834, 0.0001, 0.0549], ["Si", 0.6668, 0.1667, 0.0554], ["Si", 0.8339, 0.5001, 0.055], ["Si", 0.9997, 0.8337, 0.055], ["Si", 1.0, 0.3333, 0.055], ["C", 0.1667, 0.5, 0.0692], ["C", 0.3333, 0.8333, 0.0692], ["C", 0.1667, 1.0, 0.0692], ["C", 0.3333, 0.3333, 0.0692], ["C", 0.5, 0.6667, 0.0692], ["C", 0.5, 0.1667, 0.0692], ["C", 0.6667, 0.5, 0.0692], ["C", 0.8333, 0.8333, 0.0692], ["C", 0.6667, 1.0, 0.0692], ["C", 0.8333, 0.3333, 0.0692], ["C", 0.0, 0.6667, 0.0692], ["C", 0.0, 0.1667, 0.0692], ["Si", 0.1667, 0.5, 0.1109], ["Si", 0.3333, 0.8333, 0.1109], ["Si", 0.1667, 1.0, 0.1109], ["Si", 0.3333, 0.3333, 0.1109], ["Si", 0.5, 0.6667, 0.1109], ["Si", 0.5, 0.1667, 0.1109], ["Si", 0.6667, 0.5, 0.1109], ["Si", 0.8333, 0.8333, 0.1109], ["Si", 0.6667, 1.0, 0.1109], ["Si", 0.8333, 0.3333, 0.1109], ["Si", 0.0, 0.6667, 0.1109], ["Si", 0.0, 0.1667, 0.1109], ["C", 0.1667, 0.6667, 0.1248], ["C", 0.3333, 0.0, 0.1248], ["C", 0.1667, 0.1667, 0.1248], ["C", 0.3333, 0.5, 0.1248], ["C", 0.5, 0.8333, 0.1248], ["C", 0.5, 0.3333, 0.1248], ["C", 0.6667, 0.6667, 0.1248], ["C", 0.8333, 0.0, 0.1248], ["C", 0.6667, 0.1667, 0.1248], ["C", 0.8333, 0.5, 0.1248], ["C", 0.0, 0.8333, 0.1248], ["C", 0.0, 0.3333, 0.1248], ["Si", 0.1667, 0.6667, 0.1664], ["Si", 0.3333, 0.0, 0.1664], ["Si", 0.1667, 0.1667, 0.1664], ["Si", 0.3333, 0.5, 0.1664], ["Si", 0.5, 0.8333, 0.1664], ["Si", 0.5, 0.3333, 0.1664], ["Si", 0.6667, 0.6667, 0.1664], ["Si", 0.8333, 0.0, 0.1664], ["Si", 0.6667, 0.1667, 0.1664], ["Si", 0.8333, 0.5, 0.1664], ["Si", 0.0, 0.8333, 0.1664], ["Si", 0.0, 0.3333, 0.1664], ["C", 1.0, 0.5, 0.1802], ["C", 0.1667, 0.8333, 0.1802], ["C", 0.0, 0.0, 0.1802], ["C", 0.1667, 0.3333, 0.1802], ["C", 0.3333, 0.6667, 0.1802], ["C", 0.3333, 0.1667, 0.1802], ["C", 0.5, 0.5, 0.1802], ["C", 0.6667, 0.8333, 0.1802], ["C", 0.5, 1.0, 0.1802], ["C", 0.6667, 0.3333, 0.1802], ["C", 0.8333, 0.6667, 0.1802], ["C", 0.8333, 0.1667, 0.1802], ["Si", 1.0, 0.5, 0.2219], ["Si", 0.1667, 0.8333, 0.2219], ["Si", 0.0, 0.0, 0.2219], ["Si", 0.1667, 0.3333, 0.2219], ["Si", 0.3333, 0.6667, 0.2219], ["Si", 0.3333, 0.1667, 0.2219], ["Si", 0.5, 0.5, 0.2219], ["Si", 0.6667, 0.8333, 0.2219], ["Si", 0.5, 1.0, 0.2219], ["Si", 0.6667, 0.3333, 0.2219], ["Si", 0.8333, 0.6667, 0.2219], ["Si", 0.8333, 0.1667, 0.2219], ["C", 0.1667, 0.6667, 0.2358], ["C", 0.3333, 0.0, 0.2358], ["C", 0.1667, 0.1667, 0.2358], ["C", 0.3333, 0.5, 0.2358], ["C", 0.5, 0.8333, 0.2358], ["C", 0.5, 0.3333, 0.2358], ["C", 0.6667, 0.6667, 0.2358], ["C", 0.8333, 0.0, 0.2358], ["C", 0.6667, 0.1667, 0.2358], ["C", 0.8333, 0.5, 0.2358], ["C", 0.0, 0.8333, 0.2358], ["C", 0.0, 0.3333, 0.2358], ["H", 0.1667, 0.6667, 0.2593], ["H", 0.3333, 0.0, 0.2593], ["H", 0.1667, 0.1667, 0.2593], ["H", 0.3333, 0.5, 0.2593], ["H", 0.5, 0.8333, 0.2593], ["H", 0.5, 0.3333, 0.2593], ["H", 0.6667, 0.6667, 0.2593], ["H", 0.8333, 0.0, 0.2593], ["H", 0.6667, 0.1667, 0.2593], ["H", 0.8333, 0.5, 0.2593], ["H", 0.0, 0.8333, 0.2593], ["H", 0.0, 0.3333, 0.2593], ["O", 0.6632, 0.3317, 0.9635], ["La", 0.677, 0.0334, 0.6759], ["O", 0.8472, 0.6654, 0.9628], ["O", 0.8644, 0.2797, 0.7811], ["O", 0.3398, 0.5272, 0.7062], ["O", 0.6226, 0.6632, 0.742], ["O", 0.3474, 0.6669, 0.963], ["La", 0.2926, 0.0977, 0.8724], ["In", 0.4788, 0.2855, 0.6651], ["O", 0.669, 0.3292, 0.6413], ["La", 0.6113, 0.4837, 0.8645], ["La", 0.9033, 0.0501, 0.8556], ["In", 0.9269, 0.3274, 0.7367], ["O", 0.0071, 0.0076, 0.9621], ["O", 0.5532, 0.1072, 0.791], ["O", 0.482, 0.1481, 0.9123], ["O", 0.083, 0.7886, 0.7989], ["O", 0.1692, 0.7753, 0.6971], ["O", 0.9796, 0.3509, 0.6903], ["O", 0.8176, 0.6614, 0.6401], ["O", 0.6805, 0.5313, 0.9145], ["In", 0.6987, 0.4981, 0.7325], ["O", 0.8013, 0.8908, 0.6901], ["La", 0.0584, 0.7151, 0.7472], ["O", 0.3386, 0.1812, 0.965], ["O", 0.8274, 0.2989, 0.9085], ["O", 0.99, 0.878, 0.8489], ["La", 0.5363, 0.6791, 0.9272], ["In", 0.1011, 0.12, 0.7572], ["O", 0.2474, 0.3485, 0.7692], ["In", 0.3409, 0.9099, 0.6695], ["O", 0.5776, 0.4989, 0.8114], ["La", 0.713, 0.3652, 0.8034], ["O", 0.8218, 0.1598, 0.9638], ["O", 0.8667, 0.5937, 0.7005], ["O", 0.494, 0.4778, 0.6396], ["O", 0.933, 0.278, 0.8427], ["In", 0.8332, 0.4776, 0.9349], ["La", 0.1084, 0.4143, 0.8048], ["In", 0.3782, 0.3112, 0.8023], ["In", 0.7299, 0.0572, 0.7922], ["O", 0.1682, 0.8342, 0.639], ["O", 0.8404, 0.1677, 0.6403], ["O", 0.9714, 0.89, 0.7492], ["O", 0.2677, 0.1045, 0.7818], ["O", 0.9785, 0.6159, 0.9013], ["O", 0.2323, 0.3227, 0.8325], ["O", 0.6669, 0.9442, 0.8319], ["La", 0.482, 0.1132, 0.7403], ["O", 0.3181, 0.8721, 0.7575], ["O", 0.4691, 0.5968, 0.8721], ["In", 0.2591, 0.3935, 0.8754], ["O", 0.5007, 0.4998, 0.9639], ["O", 0.3475, 0.6725, 0.6392], ["O", 0.1536, 0.5909, 0.8453], ["In", 0.3204, 0.9583, 0.8], ["La", 0.9373, 0.8371, 0.9234], ["In", 0.7888, 0.898, 0.7353], ["La", 0.6484, 0.0565, 0.9235], ["O", 0.9943, 0.5122, 0.6405], ["O", 0.6601, 0.8451, 0.6392], ["O", 0.1692, 0.3489, 0.6411], ["O", 0.4904, 0.9962, 0.9646], ["La", 0.4363, 0.7728, 0.8491], ["O", 0.299, 0.9027, 0.8437], ["O", 0.1443, 0.4562, 0.9017], ["La", 0.5652, 0.6623, 0.6746], ["O", 0.1765, 0.9092, 0.9079], ["O", 0.3973, 0.336, 0.8963], ["O", 0.7876, 0.9327, 0.9032], ["O", 0.1648, 0.8271, 0.9645], ["O", 0.9431, 0.1375, 0.7297], ["La", 0.2001, 0.6799, 0.9251], ["O", 0.5148, 0.3389, 0.7574], ["O", 0.5428, 0.4347, 0.698], ["O", 0.471, 0.1092, 0.6891], ["In", 0.9573, 0.434, 0.8733], ["O", 0.0063, 0.5, 0.9623], ["La", 0.1873, 0.5703, 0.6769], ["In", 0.5008, 0.3407, 0.9357], ["O", 0.834, 0.5399, 0.7675], ["O", 0.4248, 0.6751, 0.7967], ["In", 0.9244, 0.8531, 0.8011], ["O", 0.3122, 0.1502, 0.6395], ["In", 0.3701, 0.379, 0.73], ["La", 0.0225, 0.2327, 0.9316], ["O", 0.2221, 0.1729, 0.7141], ["O", 0.6376, 0.9489, 0.7518], ["In", 0.6302, 0.6915, 0.7921], ["O", 0.9511, 0.0672, 0.7959], ["O", 0.4429, 0.8201, 0.9045], ["O", 0.1146, 0.5271, 0.7498], ["O", 0.8484, 0.5182, 0.8442], ["In", 0.8314, 0.4147, 0.6743], ["La", 0.3984, 0.7105, 0.7462], ["In", 0.0598, 0.7254, 0.8444], ["O", 0.7292, 0.2972, 0.7168], ["In", 0.3226, 0.0083, 0.942], ["O", 0.1848, 0.3444, 0.9652], ["La", 0.9803, 0.8115, 0.6729], ["La", 0.0572, 0.1777, 0.6773], ["O", 0.6698, 0.8396, 0.9629], ["O", 0.1024, 0.1608, 0.8883], ["O", 0.5073, 0.0031, 0.638], ["O", 0.4784, 0.2538, 0.8387], ["O", 0.002, 0.0014, 0.64], ["O", 0.4697, 0.8262, 0.6928]]}, "structure_after_r2scan": {"lattice_angstrom": [[9.228, 5.328, 0.0], [-9.228, 5.328, 0.0], [0.0, 0.0, 45.393]], "sites_fractional": [["Si", 0.9975, 0.5005, 0.6042], ["Si", 0.1649, 0.8299, 0.6032], ["Si", 0.0001, 0.0019, 0.6043], ["Si", 0.1684, 0.3376, 0.6046], ["Si", 0.3379, 0.6664, 0.6031], ["Si", 0.3285, 0.1607, 0.604], ["Si", 0.4975, 0.4954, 0.6033], ["Si", 0.666, 0.8367, 0.6033], ["Si", 0.499, 0.9983, 0.6024], ["Si", 0.6686, 0.3322, 0.6042], ["Si", 0.8276, 0.6638, 0.6043], ["Si", 0.8366, 0.1675, 0.6045], ["C", 0.1671, 0.6644, 0.5903], ["C", 0.331, 0.9974, 0.5896], ["C", 0.1665, 0.1682, 0.5905], ["C", 0.3341, 0.4989, 0.5894], ["C", 0.4997, 0.8337, 0.5888], ["C", 0.499, 0.3284, 0.5908], ["C", 0.6634, 0.6659, 0.5903], ["C", 0.8345, 0.0009, 0.5899], ["C", 0.6682, 0.1666, 0.5904], ["C", 0.8312, 0.4993, 0.5901], ["C", 0.9976, 0.8319, 0.5908], ["C", 0.0003, 0.335, 0.5905], ["Si", 0.1668, 0.666, 0.5485], ["Si", 0.3327, 0.9995, 0.5482], ["Si", 0.1667, 0.1672, 0.5487], ["Si", 0.3334, 0.4998, 0.5482], ["Si", 0.5, 0.8333, 0.5479], ["Si", 0.4999, 0.3322, 0.5486], ["Si", 0.666, 0.6668, 0.5485], ["Si", 0.8338, 0.0005, 0.5485], ["Si", 0.6675, 0.167, 0.5485], ["Si", 0.8329, 0.4997, 0.5485], ["Si", 0.9993, 0.8331, 0.5487], ["Si", 0.0002, 0.3337, 0.5487], ["C", 0.1667, 0.5, 0.5345], ["C", 0.3333, 0.8333, 0.5345], ["C", 0.1667, 1.0, 0.5345], ["C", 0.3333, 0.3333, 0.5345], ["C", 0.5, 0.6667, 0.5345], ["C", 0.5, 0.1667, 0.5345], ["C", 0.6667, 0.5, 0.5345], ["C", 0.8333, 0.8333, 0.5345], ["C", 0.6667, 1.0, 0.5345], ["C", 0.8333, 0.3333, 0.5345], ["C", 0.0, 0.6667, 0.5345], ["C", 0.0, 0.1667, 0.5345], ["Si", 0.1667, 0.5, 0.4928], ["Si", 0.3333, 0.8333, 0.4928], ["Si", 0.1667, 1.0, 0.4928], ["Si", 0.3333, 0.3333, 0.4928], ["Si", 0.5, 0.6667, 0.4928], ["Si", 0.5, 0.1667, 0.4928], ["Si", 0.6667, 0.5, 0.4928], ["Si", 0.8333, 0.8333, 0.4928], ["Si", 0.6667, 1.0, 0.4928], ["Si", 0.8333, 0.3333, 0.4928], ["Si", 0.0, 0.6667, 0.4928], ["Si", 0.0, 0.1667, 0.4928], ["C", 0.1667, 0.6667, 0.4789], ["C", 0.3333, 0.0, 0.4789], ["C", 0.1667, 0.1667, 0.4789], ["C", 0.3333, 0.5, 0.4789], ["C", 0.5, 0.8333, 0.4789], ["C", 0.5, 0.3333, 0.4789], ["C", 0.6667, 0.6667, 0.4789], ["C", 0.8333, 0.0, 0.4789], ["C", 0.6667, 0.1667, 0.4789], ["C", 0.8333, 0.5, 0.4789], ["C", 0.0, 0.8333, 0.4789], ["C", 0.0, 0.3333, 0.4789], ["Si", 0.1667, 0.6667, 0.4373], ["Si", 0.3333, 0.0, 0.4373], ["Si", 0.1667, 0.1667, 0.4373], ["Si", 0.3333, 0.5, 0.4373], ["Si", 0.5, 0.8333, 0.4373], ["Si", 0.5, 0.3333, 0.4373], ["Si", 0.6667, 0.6667, 0.4373], ["Si", 0.8333, 0.0, 0.4373], ["Si", 0.6667, 0.1667, 0.4373], ["Si", 0.8333, 0.5, 0.4373], ["Si", 0.0, 0.8333, 0.4373], ["Si", 0.0, 0.3333, 0.4373], ["C", 1.0, 0.5, 0.4236], ["C", 0.1667, 0.8333, 0.4236], ["C", 0.0, 0.0, 0.4236], ["C", 0.1667, 0.3333, 0.4236], ["C", 0.3333, 0.6667, 0.4236], ["C", 0.3333, 0.1667, 0.4236], ["C", 0.5, 0.5, 0.4236], ["C", 0.6667, 0.8333, 0.4236], ["C", 0.5, 1.0, 0.4236], ["C", 0.6667, 0.3333, 0.4236], ["C", 0.8333, 0.6667, 0.4236], ["C", 0.8333, 0.1667, 0.4236], ["Si", 1.0, 0.5, 0.3818], ["Si", 0.1667, 0.8333, 0.3818], ["Si", 0.0, 0.0, 0.3818], ["Si", 0.1667, 0.3333, 0.3818], ["Si", 0.3333, 0.6667, 0.3818], ["Si", 0.3333, 0.1667, 0.3818], ["Si", 0.5, 0.5, 0.3818], ["Si", 0.6667, 0.8333, 0.3818], ["Si", 0.5, 1.0, 0.3818], ["Si", 0.6667, 0.3333, 0.3818], ["Si", 0.8333, 0.6667, 0.3818], ["Si", 0.8333, 0.1667, 0.3818], ["C", 0.1667, 0.6667, 0.3679], ["C", 0.3333, 0.0, 0.3679], ["C", 0.1667, 0.1667, 0.3679], ["C", 0.3333, 0.5, 0.3679], ["C", 0.5, 0.8333, 0.3679], ["C", 0.5, 0.3333, 0.3679], ["C", 0.6667, 0.6667, 0.3679], ["C", 0.8333, 0.0, 0.3679], ["C", 0.6667, 0.1667, 0.3679], ["C", 0.8333, 0.5, 0.3679], ["C", 0.0, 0.8333, 0.3679], ["C", 0.0, 0.3333, 0.3679], ["H", 0.1667, 0.6667, 0.3444], ["H", 0.3333, 0.0, 0.3444], ["H", 0.1667, 0.1667, 0.3444], ["H", 0.3333, 0.5, 0.3444], ["H", 0.5, 0.8333, 0.3444], ["H", 0.5, 0.3333, 0.3444], ["H", 0.6667, 0.6667, 0.3444], ["H", 0.8333, 0.0, 0.3444], ["H", 0.6667, 0.1667, 0.3444], ["H", 0.8333, 0.5, 0.3444], ["H", 0.0, 0.8333, 0.3444], ["H", 0.0, 0.3333, 0.3444], ["Si", 0.0015, 0.4993, 0.9989], ["Si", 0.1649, 0.8311, 0.0008], ["Si", 0.002, 0.0028, 0.9988], ["Si", 0.1704, 0.3362, 0.0003], ["Si", 0.336, 0.6665, 0.9993], ["Si", 0.3333, 0.1708, 0.0014], ["Si", 0.5003, 0.5012, 0.0006], ["Si", 0.6691, 0.8352, 0.9985], ["Si", 0.4984, 0.999, 0.0006], ["Si", 0.6666, 0.3332, 0.0001], ["Si", 0.836, 0.6667, 0.9994], ["Si", 0.8327, 0.1658, 0.9996], ["C", 0.1676, 0.6654, 0.0134], ["C", 0.3317, 0.0005, 0.0139], ["C", 0.1663, 0.1674, 0.0142], ["C", 0.3352, 0.5018, 0.0144], ["C", 0.5015, 0.8336, 0.0134], ["C", 0.5014, 0.3348, 0.0142], ["C", 0.6689, 0.668, 0.013], ["C", 0.8344, 0.0001, 0.0132], ["C", 0.6659, 0.1663, 0.0136], ["C", 0.8344, 0.4992, 0.0133], ["C", 0.9999, 0.8345, 0.0135], ["C", 0.0001, 0.3331, 0.0133], ["Si", 0.1669, 0.6661, 0.0551], ["Si", 0.3329, 0.0001, 0.0555], ["Si", 0.1662, 0.1666, 0.0554], ["Si", 0.3338, 0.5007, 0.0555], ["Si", 0.5006, 0.8333, 0.055], ["Si", 0.5005, 0.3339, 0.0556], ["Si", 0.6674, 0.6674, 0.0549], ["Si", 0.8337, 0.9999, 0.0549], ["Si", 0.6669, 0.1668, 0.0552], ["Si", 0.8338, 0.4999, 0.055], ["Si", 0.9998, 0.8339, 0.0551], ["Si", 0.0001, 0.3335, 0.055], ["C", 0.1667, 0.5, 0.0692], ["C", 0.3333, 0.8333, 0.0692], ["C", 0.1667, 1.0, 0.0692], ["C", 0.3333, 0.3333, 0.0692], ["C", 0.5, 0.6667, 0.0692], ["C", 0.5, 0.1667, 0.0692], ["C", 0.6667, 0.5, 0.0692], ["C", 0.8333, 0.8333, 0.0692], ["C", 0.6667, 1.0, 0.0692], ["C", 0.8333, 0.3333, 0.0692], ["C", 0.0, 0.6667, 0.0692], ["C", 0.0, 0.1667, 0.0692], ["Si", 0.1667, 0.5, 0.1109], ["Si", 0.3333, 0.8333, 0.1109], ["Si", 0.1667, 1.0, 0.1109], ["Si", 0.3333, 0.3333, 0.1109], ["Si", 0.5, 0.6667, 0.1109], ["Si", 0.5, 0.1667, 0.1109], ["Si", 0.6667, 0.5, 0.1109], ["Si", 0.8333, 0.8333, 0.1109], ["Si", 0.6667, 1.0, 0.1109], ["Si", 0.8333, 0.3333, 0.1109], ["Si", 0.0, 0.6667, 0.1109], ["Si", 0.0, 0.1667, 0.1109], ["C", 0.1667, 0.6667, 0.1248], ["C", 0.3333, 0.0, 0.1248], ["C", 0.1667, 0.1667, 0.1248], ["C", 0.3333, 0.5, 0.1248], ["C", 0.5, 0.8333, 0.1248], ["C", 0.5, 0.3333, 0.1248], ["C", 0.6667, 0.6667, 0.1248], ["C", 0.8333, 0.0, 0.1248], ["C", 0.6667, 0.1667, 0.1248], ["C", 0.8333, 0.5, 0.1248], ["C", 0.0, 0.8333, 0.1248], ["C", 0.0, 0.3333, 0.1248], ["Si", 0.1667, 0.6667, 0.1664], ["Si", 0.3333, 0.0, 0.1664], ["Si", 0.1667, 0.1667, 0.1664], ["Si", 0.3333, 0.5, 0.1664], ["Si", 0.5, 0.8333, 0.1664], ["Si", 0.5, 0.3333, 0.1664], ["Si", 0.6667, 0.6667, 0.1664], ["Si", 0.8333, 0.0, 0.1664], ["Si", 0.6667, 0.1667, 0.1664], ["Si", 0.8333, 0.5, 0.1664], ["Si", 0.0, 0.8333, 0.1664], ["Si", 0.0, 0.3333, 0.1664], ["C", 1.0, 0.5, 0.1802], ["C", 0.1667, 0.8333, 0.1802], ["C", 0.0, 0.0, 0.1802], ["C", 0.1667, 0.3333, 0.1802], ["C", 0.3333, 0.6667, 0.1802], ["C", 0.3333, 0.1667, 0.1802], ["C", 0.5, 0.5, 0.1802], ["C", 0.6667, 0.8333, 0.1802], ["C", 0.5, 1.0, 0.1802], ["C", 0.6667, 0.3333, 0.1802], ["C", 0.8333, 0.6667, 0.1802], ["C", 0.8333, 0.1667, 0.1802], ["Si", 1.0, 0.5, 0.2219], ["Si", 0.1667, 0.8333, 0.2219], ["Si", 0.0, 0.0, 0.2219], ["Si", 0.1667, 0.3333, 0.2219], ["Si", 0.3333, 0.6667, 0.2219], ["Si", 0.3333, 0.1667, 0.2219], ["Si", 0.5, 0.5, 0.2219], ["Si", 0.6667, 0.8333, 0.2219], ["Si", 0.5, 1.0, 0.2219], ["Si", 0.6667, 0.3333, 0.2219], ["Si", 0.8333, 0.6667, 0.2219], ["Si", 0.8333, 0.1667, 0.2219], ["C", 0.1667, 0.6667, 0.2358], ["C", 0.3333, 0.0, 0.2358], ["C", 0.1667, 0.1667, 0.2358], ["C", 0.3333, 0.5, 0.2358], ["C", 0.5, 0.8333, 0.2358], ["C", 0.5, 0.3333, 0.2358], ["C", 0.6667, 0.6667, 0.2358], ["C", 0.8333, 0.0, 0.2358], ["C", 0.6667, 0.1667, 0.2358], ["C", 0.8333, 0.5, 0.2358], ["C", 0.0, 0.8333, 0.2358], ["C", 0.0, 0.3333, 0.2358], ["H", 0.1667, 0.6667, 0.2593], ["H", 0.3333, 0.0, 0.2593], ["H", 0.1667, 0.1667, 0.2593], ["H", 0.3333, 0.5, 0.2593], ["H", 0.5, 0.8333, 0.2593], ["H", 0.5, 0.3333, 0.2593], ["H", 0.6667, 0.6667, 0.2593], ["H", 0.8333, 0.0, 0.2593], ["H", 0.6667, 0.1667, 0.2593], ["H", 0.8333, 0.5, 0.2593], ["H", 0.0, 0.8333, 0.2593], ["H", 0.0, 0.3333, 0.2593], ["O", 0.6623, 0.3327, 0.9634], ["La", 0.6682, 0.0325, 0.6744], ["O", 0.8484, 0.6657, 0.9633], ["O", 0.8658, 0.2954, 0.7809], ["O", 0.3285, 0.5347, 0.7057], ["O", 0.6148, 0.6834, 0.7476], ["O", 0.3414, 0.6649, 0.9632], ["La", 0.3076, 0.1168, 0.874], ["In", 0.4849, 0.3057, 0.6647], ["O", 0.6698, 0.331, 0.6419], ["La", 0.6226, 0.5114, 0.8654], ["La", 0.904, 0.0528, 0.8545], ["In", 0.9311, 0.3385, 0.7365], ["O", 0.0062, 0.0079, 0.9624], ["O", 0.5522, 0.1144, 0.7944], ["O", 0.48, 0.1542, 0.9124], ["O", 0.088, 0.7864, 0.8], ["O", 0.1677, 0.8069, 0.6972], ["O", 0.9848, 0.3709, 0.6911], ["O", 0.8145, 0.6557, 0.6403], ["O", 0.6821, 0.5447, 0.9153], ["In", 0.695, 0.5162, 0.7349], ["O", 0.7852, 0.8874, 0.6915], ["La", 0.0593, 0.7293, 0.7458], ["O", 0.3372, 0.1812, 0.9649], ["O", 0.8255, 0.3046, 0.9091], ["O", 0.9368, 0.8421, 0.8457], ["La", 0.517, 0.6695, 0.9291], ["In", 0.0982, 0.1264, 0.7585], ["O", 0.2408, 0.3567, 0.7687], ["In", 0.3318, 0.9518, 0.6684], ["O", 0.5856, 0.5344, 0.8123], ["La", 0.7121, 0.3796, 0.8041], ["O", 0.8258, 0.1614, 0.9637], ["O", 0.8666, 0.6033, 0.7027], ["O", 0.4927, 0.4803, 0.6395], ["O", 0.9146, 0.27, 0.8413], ["In", 0.8317, 0.482, 0.9352], ["La", 0.1211, 0.4514, 0.8033], ["In", 0.3815, 0.3315, 0.8021], ["In", 0.7324, 0.0735, 0.7925], ["O", 0.1619, 0.8239, 0.6395], ["O", 0.8419, 0.1695, 0.6407], ["O", 0.9628, 0.8933, 0.7506], ["O", 0.2513, 0.1122, 0.7877], ["O", 0.9754, 0.6209, 0.8997], ["O", 0.2378, 0.3549, 0.8301], ["O", 0.6533, 0.8979, 0.8239], ["La", 0.4954, 0.1286, 0.7407], ["O", 0.3165, 0.8926, 0.7566], ["O", 0.4683, 0.6126, 0.872], ["In", 0.2617, 0.404, 0.8741], ["O", 0.4975, 0.4997, 0.9645], ["O", 0.3524, 0.6659, 0.639], ["O", 0.1525, 0.5999, 0.8477], ["In", 0.3155, 0.9652, 0.8002], ["La", 0.928, 0.8384, 0.9255], ["In", 0.7835, 0.9113, 0.7363], ["La", 0.6497, 0.0633, 0.9251], ["O", 0.9914, 0.5091, 0.6404], ["O", 0.6619, 0.848, 0.639], ["O", 0.1727, 0.3498, 0.6406], ["O", 0.4874, 0.9965, 0.9645], ["La", 0.4174, 0.7797, 0.8524], ["O", 0.2887, 0.9148, 0.8451], ["O", 0.1406, 0.4558, 0.9014], ["La", 0.5484, 0.6659, 0.6731], ["O", 0.168, 0.9209, 0.9078], ["O", 0.4031, 0.3571, 0.8974], ["O", 0.8082, 0.9737, 0.903], ["O", 0.1634, 0.827, 0.9644], ["O", 0.9401, 0.1446, 0.7308], ["La", 0.189, 0.6768, 0.9263], ["O", 0.5101, 0.3492, 0.7594], ["O", 0.5418, 0.4512, 0.6998], ["O", 0.483, 0.1346, 0.6899], ["In", 0.951, 0.429, 0.873], ["O", 0.0042, 0.5016, 0.9624], ["La", 0.1867, 0.601, 0.6747], ["In", 0.5003, 0.3442, 0.9366], ["O", 0.8302, 0.581, 0.7711], ["O", 0.3796, 0.6734, 0.7966], ["In", 0.9217, 0.8374, 0.7982], ["O", 0.3206, 0.1445, 0.6408], ["In", 0.3608, 0.3856, 0.7295], ["La", 0.0222, 0.2293, 0.9305], ["O", 0.2161, 0.1776, 0.715], ["O", 0.6304, 0.9613, 0.7528], ["In", 0.5924, 0.7134, 0.7955], ["O", 0.9245, 0.0426, 0.795], ["O", 0.4342, 0.8259, 0.9048], ["O", 0.1125, 0.5437, 0.7504], ["O", 0.8463, 0.5164, 0.8441], ["In", 0.8303, 0.426, 0.675], ["La", 0.391, 0.7254, 0.7435], ["In", 0.0523, 0.7292, 0.8474], ["O", 0.7325, 0.3162, 0.7197], ["In", 0.3187, 0.008, 0.942], ["O", 0.179, 0.3407, 0.9648], ["La", 0.9651, 0.8166, 0.6723], ["La", 0.0569, 0.1948, 0.6766], ["O", 0.669, 0.8346, 0.9621], ["O", 0.1126, 0.169, 0.8832], ["O", 0.4988, 0.9985, 0.6384], ["O", 0.4909, 0.2865, 0.8385], ["O", 0.005, 0.0093, 0.6406], ["O", 0.455, 0.834, 0.6928]]}, "definitions": "The barrier for holes is the channel's valence edge less the insulator's, and that for electrons is the insulator's conduction edge less the channel's. By our own rule, the glass's valence edge passes over one filled level for every 20 anions, which in oxides usually puts it 0.2 to 0.7 eV under the highest, and with nitrogen can put it further. Its conduction edge passes over up to as many empty levels that are spread over fewer than ten atoms.", "notes_on_the_results": {"why_null": "Most of this design's stacks have no gap, so charge can cross their interfaces and pin the line-up. The mean barriers are left null, as are those of each stack with no gap."}, "run_times": ["r²SCAN and HSE06 on the channel's crystal (8 atoms): 8 s on 16 vCPUs (Intel Xeon).", "melt, quench and vibrations of the glass with PET-MAD, 6 runs (100 atoms): 862 to 1,964 s each on 4 vCPUs (AMD EPYC, Intel Xeon).", "r²SCAN relaxation of the glass in the DFT code, 6 runs (100 atoms): 172 to 938 s each on 16 vCPUs (AMD EPYC, Intel Xeon).", "levels of the glass in the DFT code, once with HSE06 and twice with dielectric-dependent PBE0, 6 runs (100 atoms): 306 to 519 s each on 16 vCPUs (AMD EPYC, Intel Xeon).", "melt and quench of the insulator on the channel with PET-MAD, 10 runs (275 atoms): 646 to 1,618 s each on 16 vCPUs (AMD EPYC, Intel Xeon).", "r²SCAN relaxation of the stack in the DFT code, 10 runs (371 atoms): 220 to 592 s each on 16 vCPUs (AMD EPYC, Intel Xeon)."]}